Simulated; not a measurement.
{"formula": "Sc3Pd", "space_group": "Pnma", "property": "electric field gradients and quadrupole couplings", "method": {"name": "r²SCAN", "program": "our DFT code", "known_error": "In our tests on 74 crystals, 83 quadrupole couplings of various elements lay typically 10% from the measured ones, and within 25% four times in five, though small ones can be far off."}, "notes": ["The gradients are for atoms at rest. Vzz is the tensor's principal value of largest size. A coupling is the size of eQVzz/h, for the isotope's tabulated quadrupole moment Q (Stone, IAEA, INDC(NDS)-0833, 2021). A site's number counts its element's sites in the structure's order.", "The gradient at Pd is what is left of large parts that cancel. In our repeats of gradients over 0.3 × 10²¹ V/m² that passed our other checks, our DFT code's and VASP's sizes differed by over a quarter at 3 of 36 sites of Pd and 12 of 55 of Pt."], "caution": "Some of these results are doubtful; see the notes after them.", "values": {"sites": {"Sc1": {"Vzz_1e21_V_per_m2": -2.5, "asymmetry": 0.32, "Vzz_axis": "at 24° to its shortest bond (to Pd)", "isotope": "45Sc", "quadrupole_coupling_size_MHz": 13.3, "highest_NQR_line_MHz": 2.82}, "Sc2": {"Vzz_1e21_V_per_m2": -2.58, "asymmetry": 0.71, "Vzz_axis": "towards a neighbouring Pd", "isotope": "45Sc", "quadrupole_coupling_size_MHz": 13.7, "highest_NQR_line_MHz": 2.79}, "Pd": {"Vzz_1e21_V_per_m2": 6.92, "asymmetry": 0.02, "isotope": "105Pd", "quadrupole_coupling_size_MHz": 110, "highest_NQR_line_MHz": 33.1}}}, "structure": {"cell": {"a": 6.383, "b": 8.871, "c": 6.151}, "sites": [["Sc", "4c", 0.0189, 0.25, 0.1023], ["Sc", "8d", 0.193, 0.0522, 0.6964], ["Pd", "4c", 0.4238, 0.25, 0.9739]], "relaxed_in": "r²SCAN", "starting_structure": "a guess, made by putting other elements into a structure that a learned potential had relaxed, and scaling its cell"}, "ground_state": {"method": "r²SCAN", "program": "our DFT code", "energy_above_hull_meV_per_atom": 35, "magnetic_order": "none"}, "notes_on_the_results": {"notes": ["At Pd, a coarser mesh of k-points may change the gradient by up to a quarter, or by 0.04 × 10²¹ V/m² where it is small."]}, "run_times": {"this_property": ["Our DFT code, r²SCAN single point with electric field gradients, 2 runs (16 atoms): 15 s (240 k-points) and 22 s (540 k-points) on 16 vCPUs (AMD EPYC)."]}}